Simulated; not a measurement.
{"formula": "BaThBr6", "space_group": "Pmma", "property": "point defect", "of": {"defect": "K on Ba's site"}, "method": {"name": "HSE06 supercell at one k-point, with the atoms held where r²SCAN+rVV10 left them after a search in PBEsol, and corrected for its size", "program": "VASP 6.6.1, with our DFT code for the band gap and the permittivities, and pydefect 0.10.1 for the correction", "known_error": "Only two deep acceptors' levels were checked, which were 0.06 and 0.13 eV deeper than measured; it binds localised holes less deeply than our study in r²SCAN, by up to 2 eV in the widest gaps."}, "notes": ["Charges from +1 to −1 were calculated, in a supercell of 48 atoms whose images lie 10.5 Å apart. There, at one mean-value k-point, away from Γ, VASP relaxed eight defect structures with PBEsol, and then, with r²SCAN+rVV10, the best at each charge that the defect held. A relaxation stops, often at its first step in the second functional, once it is predicted to gain under 4 meV more in the first or 8 meV in the second, and that gain is counted. One that runs out of steps may have up to 50 meV left. The size correction (after Kumagai and Oba) uses a static permittivity of 7.4 to 14.3 by axis.", "Only the nearest neighbours are listed, so longer bonds may be left out.", "The remaining notes are on the crystal's structure and ground state.", "The gap of a halide in r²SCAN+rVV10 is typically 25 to 35% too narrow, by our tests.", "With spin–orbit coupling a gap in r²SCAN+rVV10 is usually too narrow, so it needn't be nearer the real one than the gap without."], "caution": "Some of these results are doubtful; see the notes after them.", "structure": {"cell": {"a": 9.434, "b": 4.545, "c": 11.584}, "sites": [["Ba", "2e", 0.25, 0, 0.2472], ["Th", "2f", 0.25, 0.5, 0.7682], ["Br", "2e", 0.25, 0, 0.5899], ["Br", "2f", 0.25, 0.5, 0.0405], ["Br", "4i", 0.0717, 0, 0.8622], ["Br", "4j", 0.0366, 0.5, 0.3497]], "relaxed_in": "r²SCAN+rVV10", "starting_structure": "a calculated one from the Materials Project"}, "values": {"host_band_gap_eV": 4.0, "stable_charges": [0, -1], "further_charges_may_be_stable": true, "transition_levels": [{"charges": "0/-1", "above_valence_band_eV": null, "below_conduction_band_eV": null}]}, "ground_state": {"method": "r²SCAN+rVV10", "program": "our DFT code", "energy_above_hull_meV_per_atom": 45, "magnetic_order": "none"}, "notes_on_the_results": {"notes": ["VASP then ran HSE06 on two of the defect's structures and on the perfect cell, with the atoms held. Those are the states that were stable in r²SCAN or might become so, and the hybrid hasn't tested any other charge. The valence-band top is the perfect cell's highest level, moved by r²SCAN's step from its k-point to the true top, and the gap of 4.0 eV is HSE06's by our DFT code. These values leave out spin–orbit coupling, which narrows the ground state's gap by 0.17 eV.", "As the Fermi level rises through the gap, the defect's charge goes from 0 to −1. (0/−1) isn't settled: at a charge of 0, the study in r²SCAN, with self-interaction taken out, traps its hole, and the hybrid binds it less than that study does, and by under 0.6 eV if at all, on a structure from that study. It isn't known whether the defect can turn positive.", "Counting from the valence-band top, the study from r²SCAN+rVV10's energies, in the same gap, has (0/−1) at 0.93 eV. That study's energy at a charge of 0 isn't plain r²SCAN's, whose self-interaction tends to spread a carrier. The trapped hole's energy is taken from its orbital, as calculated in the same structure without that carrier.", "At a charge of −1, it has 9 Br at 3.27 to 3.99 Å, where Ba had 9 Br at 3.26 to 3.97 Å.", "With self-interaction taken out, the study in r²SCAN traps a hole 0.93 eV from the valence-band top, at a charge of 0. Methods can differ by half an eV or more on such a carrier, even on one structure.", "Much of the conduction-band bottom lies on Th, whose 5f levels r²SCAN+rVV10 misplaces, so the defect's levels are less sure than usual.", "These further numbers aren't settled. A state at a charge of 0 isn't counted, since a carrier is bound less than in r²SCAN with its self-interaction taken out. If it is counted, then by HSE06's own states, at 0 and −1, (0/−1) lies 0.44 eV above the valence-band top.", "No starting structure put a second hole into the first one's distortion, so a state with two may lie lower than any here, which would deepen its level or add one.", "HSE06 often makes so wide a gap too narrow, by a few tenths of an eV or, in the widest, by over 2 eV, so levels may lie further from one edge or both than is given, and one just inside the true gap may be missed."]}, "run_times": {"this_property": ["Our DFT code, r²SCAN single point, 2 runs (16 atoms): 12 s (20 k-points) and 25 s (84 k-points) on 4 vCPUs (AMD EPYC).", "Our DFT code, r²SCAN single point with band energies, 2 runs (16 atoms, 20 k-points): 8 s (bands at 26 k-points) and 18 s (bands at 55 k-points) on 16 vCPUs (AMD EPYC).", "Our DFT code, HSE06 single point with band energies (16 atoms, 20 k-points, bands at 2 k-points): 3.4 min on 16 vCPUs (Intel Xeon).", "Our DFT code, r²SCAN single point with band energies (16 atoms, 63 k-points, bands at 4 k-points): 12 s on 4 vCPUs (Intel Xeon).", "Our DFT code, r²SCAN DFPT Γ-point phonons, permittivity and Born charges with their ground state (16 atoms, 20 k-points, further k-points of its own for the field's response): 46 s on 16 vCPUs (Intel Xeon).", "pydefect, finite-size charge corrections, 17 runs: 2 to 3 s each on 4 vCPUs (AMD EPYC), summing to 35 s.", "Its runs, timed or not, include those on the perfect crystal, and the semilocal search for the defect's structures."]}}